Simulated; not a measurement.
{"conductor": "CuAl2 (θ phase)", "space_group": "I4/mcm (140)", "shape": "a free-standing wire along [110]", "atoms_in_the_bare_cut's_repeat": "Al7Cu4", "nominal_diameter_nm_at_r²SCAN's_lattice": 0.49, "series": ["The wires of CuAl2 (θ phase) along [110]"], "about": "The ballistic conductance counts the channels that are open along the current, with the atoms at rest. It's the most that this perfect periodic structure could pass, with ideal contacts, and isn't a resistivity: a real line conducts far less once it's longer than a mean free path, and roughness can scatter its surface's states most.", "method": "Plane-wave PAW DFT in VASP, in r²SCAN, PBEsol and RPBE, at 450 eV, with the datasets Al and Cu, about 11 Å of vacuum and no dipole correction. The structure is r²SCAN's, and in PBEsol and RPBE it's scaled evenly to that method's own bulk volume, without being relaxed again. The self-consistent run, which gives the work function, has a Gaussian smearing of 0.06 eV, and k-points that span 60 Å or more. In its fixed potential we took the bands and their slopes at 38 k-points in r²SCAN, on a mesh that is 7 times as fine near the Fermi level. Our own script then continued each level linearly across its cell of that mesh, found the chemical potential at 300 K, and averaged the number of open channels over the electrons' energies. The bulk's values are calculated likewise, along the same direction. The nominal diameter and cross-section are those of a cylinder that holds the conductor's atoms at the bulk's mean volume for an atom. The excess energy is at 0 K, over as much of the bulk crystal as its atoms make, with the rest as Cu metal. That is a lower bound, as the conductor may form a richer compound before it can stand beside that element. 1 fΩ m² is 10⁻¹⁵ Ω m², and one quantum is 77.5 µS.", "structure_found_by": "Of the round cuts of about this diameter through the crystal, we took the one that breaks the fewest bonds for its girth and keeps near the formula, by a count of bonds and not by DFT. It keeps r²SCAN's bulk lattice along its axis, in the shortest repeat. PBEsol relaxed all its atoms, both as cut and from a shaken start with no symmetry. The shaken one ended no lower, to within 5 meV, so r²SCAN then relaxed the other. Longer repeats and other packings weren't searched, so it needn't be the lowest form, and a real wire might reconstruct or break up. r²SCAN's relaxation has 0.1 eV of smearing, and k-points that span 40 Å or more. With those it also tried a start with parallel moments and one with mixed signs. No moment of 0.1 μB stayed that lowers the cell by 3 meV, so the final runs start with no spin. r²SCAN was also searched again with its final run's settings, from parallel and mixed moments, and the lowest settled state is taken if it's over 3 meV lower, in that method alone and with no further relaxation.", "tests": "Our sums gave free electrons' exact conductance within 1% in one, two and three dimensions, but they can miscount at a node or a small gap, usually upwards, unless the mesh there is very fine. Several metals' bulk conductances are within about 1% of those that a second code, our DFT code, gave by another method, and CoSi's and CuAl2's within 3%. A finer mesh moved most tested bulks' by at most about 1%. In six wires, of Cu, Ru, Mo, NiAl, CoSi and NbAs, a cutoff of 600 eV, 5 Å more vacuum or denser k-points in the self-consistent run moved r²SCAN's conductance by at most 1.3%, its excess energy by 0.2% and its work function by 0.09 eV (2%). Two other settings matter more. ", "lab_check": "The conductance hasn't been checked against measurements. The work functions missed our check, on 24 clean faces of ten elements, in films of 1.5 nm or more, against Derry, Kern and Worth's recommended values (as arXiv:1902.07811 quotes them). On average r²SCAN's were 0.28 eV (5.9%) off, PBEsol's 0.20 eV (4.2%) and RPBE's 0.41 eV (8.7%), mostly too low, where our mark was 5%. Their changes between faces were 38 to 43% off, against a mark of 35%, though about 89% had the right sign.", "doubts": ["Some of these results are doubtful; see the notes after them."], "results": {"r²SCAN": {"ballistic_conductance_along": {"[110]": {"in_quanta_of_2e2_over_h": 1.29, "per_area_of_the_cross_section_per_fOhm_m2": 0.536, "the_bulk's_per_fOhm_m2": 0.875, "over_the_bulk's": 0.612, "quanta_with_the_chemical_potential_shifted_by_eV": {"-0.2": 2.15, "-0.1": 1.95, "+0.1": 1.23, "+0.2": 1.78}, "conductivity_over_the_bulk's_if_all_states_had_one_lifetime": 0.442}}, "the_bulk's_density_of_states": 0.309, "work_function_eV": 4.11, "excess_energy_eV_per_atom": 1.179, "excess_energy_per_nominal_surface_J_m2": 1.6}, "PBEsol": {"lengths_scaled_by": 1.0025, "ballistic_conductance_along": {"[110]": {"in_quanta_of_2e2_over_h": 2.27, "per_area_of_the_cross_section_per_fOhm_m2": 0.941, "the_bulk's_per_fOhm_m2": 0.897, "over_the_bulk's": 1.05, "quanta_with_the_chemical_potential_shifted_by_eV": {"-0.2": 2.63, "-0.1": 2.08, "+0.1": 2.02, "+0.2": 2.39}, "conductivity_over_the_bulk's_if_all_states_had_one_lifetime": 0.654}}, "density_of_states_at_the_chemical_potential_per_eV_and_atom_of_the_conductor": 0.411, "the_bulk's_density_of_states": 0.327, "work_function_eV": 4.14, "excess_energy_eV_per_atom": 1.236, "excess_energy_per_nominal_surface_J_m2": 1.67}, "RPBE": {"lengths_scaled_by": 1.0202, "ballistic_conductance_along": {"[110]": {"in_quanta_of_2e2_over_h": 2.73, "per_area_of_the_cross_section_per_fOhm_m2": 1.09, "the_bulk's_per_fOhm_m2": 0.882, "over_the_bulk's": 1.24, "quanta_with_the_chemical_potential_shifted_by_eV": {"-0.2": 2.23, "-0.1": 2.38, "+0.1": 2.08, "+0.2": 2.25}, "conductivity_over_the_bulk's_if_all_states_had_one_lifetime": 0.821}}, "density_of_states_at_the_chemical_potential_per_eV_and_atom_of_the_conductor": 0.421, "the_bulk's_density_of_states": 0.335, "work_function_eV": 4.07, "excess_energy_eV_per_atom": 0.962, "excess_energy_per_nominal_surface_J_m2": 1.26}}, "agreement_on_the_conductance_per_area": {"[110]": {"range_across_methods_as_percent_of_their_mean": 65, "it_is": "above the bulk's in some methods, and below it in others"}}, "inside_the_wire": {"about": "In r²SCAN. The shares of the conductance along [110] weigh each state by its projections on the atoms' spheres, which favour d orbitals.", "a_bond_joins_atoms_of_the_ideal_cut_within_A": 3.06, "percent_of_the_bulk's_bonds_lost": 48, "mean_change_in_a_bond's_length_percent": 0.2, "widest_distance_across_between_nuclei_A": 3.8, "percent_of_atoms_that_lost_a_bond": 100, "percent_of_the_conductance_on_those": 100}, "structure_in_r²SCAN": {"repeat_A": [[8.4783, 0.0, 0.0]], "currents'_directions": {"[110]": [1.0, 0.0, 0.0]}, "atoms_A": [["Al", 2.119, 3.991, 6.21], ["Cu", 4.595, 3.176, 5.711], ["Cu", -0.356, 3.176, 5.711], ["Al", 4.959, 4.476, 7.758], ["Al", 7.758, 4.476, 7.758], ["Al", 6.359, 5.24, 5.551], ["Cu", 0.298, 5.516, 5.781], ["Cu", 3.941, 5.516, 5.781], ["Al", 6.359, 2.167, 7.296], ["Al", 0.741, 2.171, 7.659], ["Al", 3.498, 2.171, 7.66]]}, "notes_on_the_results": {"doubts": ["An atom moved by 0.9 Å from the ideal cut, so this has partly rebuilt itself, and may no longer have the named faces or the crystal's packing.", "In r²SCAN the conductance changes by over half within 0.1 eV of the chemical potential, so a small error in the levels would move it much."]}, "run_times": ["r²SCAN relaxation of a bulk crystal, in VASP, 3 runs (1 to 6 atoms): 18 to 274 s each on 16 vCPUs (AMD EPYC).", "r²SCAN bands of a bulk crystal, in VASP (6 atoms): 454 s on 32 vCPUs (AMD EPYC).", "PBEsol relaxation of a bulk crystal, in VASP, 4 runs (1 to 6 atoms): 5 to 126 s each on 16 vCPUs (AMD EPYC).", "PBEsol bands of a bulk crystal, in VASP (6 atoms): 163 s on 32 vCPUs (AMD EPYC).", "RPBE relaxation of a bulk crystal, in VASP, 4 runs (1 to 6 atoms): 6 to 134 s each on 16 vCPUs (AMD EPYC).", "RPBE bands of a bulk crystal, in VASP (6 atoms): 176 s on 32 vCPUs (Intel Xeon).", "PBEsol relaxation of a wire, in VASP, 2 runs (11 atoms): 123 to 193 s each on 32 vCPUs (Intel Xeon).", "r²SCAN relaxation of a wire, in VASP (11 atoms): 130 s on 32 vCPUs (AMD EPYC).", "r²SCAN single point of a wire, in VASP, 4 runs (11 atoms): 128 to 161 s each on 32 vCPUs (AMD EPYC, Intel Xeon).", "r²SCAN bands of a wire, in VASP (11 atoms): 687 s on 32 vCPUs (AMD EPYC).", "r²SCAN single point of a bulk crystal, in VASP, 2 runs (1 to 6 atoms): 20 to 346 s each on 16 vCPUs (AMD EPYC).", "PBEsol bands of a wire, in VASP (11 atoms): 208 s on 32 vCPUs (AMD EPYC).", "PBEsol single point of a bulk crystal, in VASP, 2 runs (1 to 6 atoms): 9 to 216 s each on 16 vCPUs (AMD EPYC).", "RPBE bands of a wire, in VASP (11 atoms): 277 s on 32 vCPUs (AMD EPYC).", "RPBE single point of a bulk crystal, in VASP, 2 runs (1 to 6 atoms): 11 to 80 s each on 16 vCPUs (AMD EPYC, Intel Xeon)."]}